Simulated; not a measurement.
{"formula": "Sr2Cu16Zn", "space_group": "R3m", "property": "orbital make-up of the electronic states", "method": {"name": "r²SCAN, with Löwdin's projections of the states", "program": "our DFT code", "known_error": "In our tests on 61 crystals, our DFT code and VASP agreed within 0.05 eV on a centre and 1 point on a share nine times in ten, but another choice of orbitals often changes a share by 10 to 60% of itself, and typically moves a centre by 0.1 eV, or by 0.3 for an early metal's d and 0.7 for a metal's p."}, "notes": ["Our DFT code projects the states on free atoms' orbitals, made orthogonal by Löwdin's method, and our own script averages over energy, so counts and shares are approximate.", "A shell's centre is the mean energy of the middle 80% of its filled states, over all its element's atoms, and its marks are the means around their 10% and 90% points. Its count includes its share of the bonds, so a formally empty shell has one too.", "In our tests against measurement (in arXiv:1505.05245 and arXiv:2007.11150), r²SCAN put the d states of Zn and Cd 1.6 to 3.2 eV too high.", "Energies are from the Fermi level, and states are counted down to −12 eV, or −17 for Zn 3d. A shell may have gaps between its marks, so its centre is a mean and needn't be a level. Weight in a distant band can pull a mark far out, and the centre too.", "Densities of states are of both spins, and are converged to about 5%, except beside narrow peaks and in dips. Those at the Fermi level are averaged over about 0.1 eV, so beside a steep edge they take in its tail.", "The empty d shell of Sr is projected on for the shares, and not for the counts.", "The d shell of Sr is wide enough to take in part of the neighbours' states, so its weight at the Fermi level can be too high."], "caution": "Some of these results are doubtful; see the notes after them.", "values": {"filled_shells": {"Cu 3d": {"electrons_per_atom": 9.8, "centre_eV": -3.09, "lower_mark_eV": -4.4, "upper_mark_eV": -2.0}, "Zn 3d": {"electrons_per_atom": 10.0, "centre_eV": -7.72, "lower_mark_eV": -7.8, "upper_mark_eV": -7.3}}, "states_at_the_fermi_level_per_eV_per_atom": 0.3, "mean_states_per_eV_per_atom_in_ranges_from_the_fermi_level": {"−1.5 to 0 eV": 0.32, "−0.3 to 0 eV": 0.27, "0 to 0.3 eV": 0.33, "0 to 1.5 eV": 0.39}, "shares_at_the_fermi_level_percent": {"Cu 3d": 23, "Sr 4d": 12, "the rest": 65}, "states_at_the_fermi_level_per_eV_per_atom_of_its_element": {"Sr 4d": 0.33, "Cu 3d": 0.083, "Zn 3d": 0.006}}, "structure": {"cell": {"a": 8.641, "c": 12.52}, "sites": [["Sr", "3a", 0, 0, 0], ["Sr", "3a", 0, 0, 0.3087], ["Cu", "3a", 0, 0, 0.5554], ["Cu", "9b", 0.1626, 0.8374, 0.8282], ["Cu", "9b", 0.1662, 0.8338, 0.4854], ["Cu", "9b", 0.1713, 0.8287, 0.1432], ["Cu", "18c", -0.0001, 0.2886, 0.6517], ["Zn", "3a", 0, 0, 0.7478]], "relaxed_in": "r²SCAN", "starting_structure": "a calculated one from the Alexandria database"}, "ground_state": {"method": "r²SCAN", "program": "our DFT code", "energy_above_hull_meV_per_atom": 23, "magnetic_order": "none"}, "notes_on_the_results": {"notes": ["Within 1.5 eV of the Fermi level the density of states, per eV and atom and averaged over about 0.1 eV, is highest (0.45) at +0.75 eV. Within 1.5 eV of the Fermi level it is lowest (0.26) at −0.20 eV.", "The rest of the states lies in shells that aren't named, such as most elements' outer s, or in no orbital, as between the atoms. At the Fermi level it is so large that the named shells are a poor description. Most metals' empty p shells aren't projected on, so their neighbours' counts and shares take in part of that weight."]}, "run_times": {"this_property": ["Our DFT code, r²SCAN single point with density of states, 2 runs (19 atoms, 6×6×6 k-mesh, 10×10×10 k-mesh for the density of states): 2.4 to 2.7 min each on 16 vCPUs (Intel Xeon).", "Of these, the runs added for the analysis of the shells (methods run: r²SCAN) used 43 vCPU-minutes.", "Of these, the runs added for the analysis of the Fermi level (methods run: r²SCAN) used 38 vCPU-minutes.", "A calculation may also rest on runs that weren't added for it."]}}